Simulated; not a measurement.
{"material": "amorphous Si₅₆Ge₂₅Zn₁₂Ti₇ oxide", "nominal_atomic_percent": {"Ge": 8.68, "O": 65.28, "Si": 19.44, "Ti": 2.43, "Zn": 4.17}, "how_its_cells_were_made": "The learned potential PET-MAD-S 1.6 cooled 6 melts of about 99 atoms (starting temperature 3900 to 4300 K) at 86 to 95 K/ps, with its pressure corrected to DFT's, to 45% of their starting temperature, and then to 300 K in a few ps. VASP, in r²SCAN+rVV10 without spin, then relaxed each glass's atoms and volume at 0 K. Springs kept the hot anions from pairing. So fast a quench leaves more disorder than a real glass has, and the composition may really crystallise or unmix.", "cell": "Number 3 of 6. One cell's values scatter about the glass's.", "atoms_in_the_cell": {"Ge": 9, "O": 64, "Si": 19, "Ti": 2, "Zn": 4}, "structure": {"method": "A learned potential's quench, last relaxed in r²SCAN+rVV10 by our DFT code.", "cubic_cell_side_angstrom": 11.452, "positions_angstrom": {"Ge": [[10.8, 4.25, 8.68], [10.92, 0.21, 7.13], [9.94, 8.41, 3.94], [6.58, 6.57, 6.94], [7.01, 8.51, 4.42], [8.0, 4.75, 5.16], [2.23, 4.02, 4.74], [6.61, 3.8, 1.41], [4.47, 9.05, 9.1]], "O": [[10.11, 0.59, 8.63], [5.84, 9.45, 3.45], [2.69, 9.87, 6.95], [2.2, 2.48, 5.58], [6.96, 7.92, 7.96], [4.81, 2.61, 3.84], [5.84, 8.69, 10.21], [5.26, 5.68, 7.66], [7.21, 10.66, 0.42], [11.08, 7.62, 2.85], [8.86, 5.61, 3.91], [5.11, 10.1, 7.86], [4.43, 0.32, 2.61], [3.17, 9.9, 9.86], [10.1, 1.06, 5.87], [10.12, 7.88, 8.27], [11.12, 9.95, 7.03], [9.69, 5.87, 1.35], [3.77, 4.84, 4.61], [0.56, 0.9, 10.66], [1.11, 0.74, 7.38], [10.71, 4.0, 2.87], [5.51, 4.74, 2.45], [0.69, 7.62, 6.46], [7.24, 9.98, 5.4], [3.79, 9.84, 1.0], [9.59, 3.05, 9.67], [7.92, 10.0, 9.36], [8.79, 3.21, 5.19], [0.55, 9.84, 10.0], [1.05, 5.17, 5.31], [3.78, 7.47, 8.9], [6.11, 2.12, 1.6], [2.71, 5.98, 7.07], [2.62, 2.67, 10.73], [0.67, 4.0, 9.81], [0.17, 5.57, 7.82], [0.93, 5.29, 1.28], [1.86, 3.59, 3.11], [8.29, 2.12, 7.56], [10.94, 7.23, 10.79], [8.34, 7.54, 10.18], [1.28, 8.16, 1.17], [4.7, 10.9, 5.39], [3.67, 0.89, 7.22], [2.49, 0.73, 1.0], [9.71, 8.08, 5.66], [6.77, 4.38, 11.27], [6.28, 7.21, 5.32], [8.32, 8.23, 3.32], [8.0, 5.56, 6.72], [10.6, 3.27, 7.21], [7.91, 1.06, 10.04], [8.21, 3.78, 2.15], [2.36, 2.98, 8.09], [3.27, 4.95, 9.42], [0.64, 2.66, 1.07], [6.57, 0.64, 3.86], [2.16, 10.36, 2.96], [0.21, 10.55, 1.07], [6.31, 4.46, 4.95], [10.81, 9.91, 3.75], [9.59, 5.46, 9.38], [9.7, 10.92, 11.04]], "Si": [[2.24, 3.69, 9.53], [8.14, 11.01, 10.64], [3.19, 11.05, 1.91], [9.36, 4.84, 2.54], [3.78, 5.99, 8.27], [8.96, 1.69, 8.99], [5.51, 1.46, 2.94], [2.34, 1.78, 7.03], [0.67, 3.89, 2.08], [1.15, 6.07, 6.67], [11.29, 10.92, 10.98], [6.04, 10.72, 4.53], [10.76, 8.37, 6.87], [1.59, 1.75, 0.14], [4.0, 10.78, 6.83], [5.09, 4.2, 3.93], [9.43, 2.45, 6.43], [9.82, 7.09, 9.65], [7.29, 8.53, 9.42]], "Ti": [[11.37, 6.77, 1.08], [0.64, 9.49, 2.45]], "Zn": [[8.42, 4.38, 10.53], [2.17, 9.11, 11.26], [1.66, 10.13, 8.47], [5.59, 9.92, 0.65]]}}, "density": {"method": "The volume that VASP's r²SCAN+rVV10 gave after the learned potential's quench.", "known_error": "It was 4% from the measured density (root mean square) in 45 oxide glasses and dense films.", "g_per_cm3": 2.84}, "thermal_conductivity": {"method": "Calculated by the harmonic theory of Allen and Feldman, in r²SCAN+rVV10 without spin, by our plane-wave PAW DFT code. That relaxed the cell's atoms again at its volume, to 0.003 eV/Å, and found its force constants by perturbation theory, at 500 eV and Γ. They were interpolated to 4×4×4 wavevectors, with the long-ranged forces of the Born charges. A mode's diffusivity sums its couplings to the others by the heat flux, and we gave that sum's delta function a Gaussian's standard deviation of 1.4 meV, which is four spacings of the lower half of the modes. The modes have Bose–Einstein statistics, and the structure is frozen at every temperature. Anharmonicity, the long free paths of sound waves, any electrons' heat and a film's interfaces are left out.", "known_error": "It usually reads low, and it failed its check on films. For about 55 bulk oxide glasses at room temperature, it gave a median 0.8 of the measured value, and 0.65 to 1.1 for eight in ten. About a quarter of those were measured as diffusivities, which we multiplied by our own heat capacities. For 19 oxide and nitride films the median was 0.8 too, but that range was 0.5 to 1.6, and it predicted the changes between one laboratory's films no better than assuming none. In–Zn and In–Ga–Zn oxides read 0.45 to 0.75, and no oxide of Hf or Zr could be checked. Other temperatures are nearly unchecked, and the cold values can be much lower still, as Si₃N₄'s was at 100 K.", "cautions": ["Some of these results are doubtful; see the notes after them."], "at_300_k_w_per_m_k": 0.666, "along_x_y_and_z_at_300_k_w_per_m_k": [0.698, 0.713, 0.588], "by_temperature_w_per_m_k": {"100 K": 0.392, "150 K": 0.506, "200 K": 0.578, "250 K": 0.629, "300 K": 0.666, "400 K": 0.718, "500 K": 0.751, "600 K": 0.773}, "notes_on_the_results": {"cautions": ["In this cell, some interpolated modes away from Γ are imaginary, and are left out."]}}, "dielectric_response": {"method": "Perturbation theory in r²SCAN+rVV10 by our DFT code, on a shifted 2×2×2 mesh, with the ions' part from the harmonic modes at Γ. One soft mode can dominate that part in a cell.", "known_error": "These weren't themselves checked against measurements. In 356 oxide cells both constants were a median 2% above those of a method in VASP, whose static constant erred by about 25% against measured oxides. That one was 1.6 to 1.8 times too high for five of nine films with much La or Zr, and only 0.4 to 0.6 of the four highest measured constants, those of Nb₂O₅, SrTa₂O₆, LaLuO₃ and a bismuth borate.", "electronic_dielectric_constant": 2.43, "static_dielectric_constant": 5.6, "mean_born_charges_e": {"Ge": 3.21, "O": -1.66, "Si": 3.29, "Ti": 3.74, "Zn": 1.92}}, "run_times": ["r²SCAN+rVV10 relaxation, perturbation theory with a field and Allen–Feldman sums in our DFT code (98 atoms): 554 s on 16 vCPUs (AMD EPYC)."]}